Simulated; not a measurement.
{"formula": "Ag8SnSe6", "space_group": "Pmn2_1", "property": "relaxed structure and ground state", "method": {"name": "optB86b-vdW", "program": "VASP 6.6.1", "in_general": "The crystal is relaxed with density functional theory in VASP, a plane-wave PAW code, using optB86b-vdW, a nonlocal van der Waals functional, with spin. DFT starts from a learned potential's guess (PET-MAD or PET-OMat) where that lies near the starting structure, and from the starting structure too where the guess goes far. A few collinear magnetic orders are tried wherever a moment survives, and the relaxation keeps the starting symmetry unless such an order lowers it. All this is at 0 K, for perfectly ordered crystals, without zero-point energy, spin–orbit coupling or a Hubbard U. VASP gives the energies, forces and stresses, and our own optimiser moves the atoms and the cell, with the stress corrected for the finite cutoff."}, "structure": {"cell": {"a": 8.041, "b": 7.768, "c": 10.967}, "sites": [["Ag", "2a", 0, 0.1306, 0], ["Ag", "2a", 0, 0.2125, 0.4262], ["Ag", "4b", 0.2135, 0.6725, 0.0948], ["Ag", "4b", 0.2117, 0.6086, 0.8227], ["Ag", "4b", 0.1902, 0.0412, 0.2207], ["Sn", "2a", 0, 0.7481, 0.4738], ["Se", "2a", 0, 0.3281, 0.198], ["Se", "2a", 0, 0.4941, 0.6219], ["Se", "2a", 0, 0.7997, 0.9473], ["Se", "2a", 0, 1.0078, 0.6145], ["Se", "4b", 0.2383, 0.2511, 0.844]], "relaxed_in": "optB86b-vdW", "starting_structure": "a measured one from the Crystallography Open Database", "before_relaxation": {"space_group": "Pmn2_1", "cell": {"a": 7.917, "b": 7.822, "c": 11.045}, "sites": [["Ag", "2a", 0, 0.1106, 0], ["Ag", "2a", 0, 0.2229, 0.4368], ["Ag", "4b", 0.1839, 0.6562, 0.1106], ["Ag", "4b", 0.2044, 0.6023, 0.8099], ["Ag", "4b", 0.2058, 0.0287, 0.2284], ["Sn", "2a", 0, 0.7501, 0.4726], ["Se", "2a", 0, 0.303, 0.1999], ["Se", "2a", 0, 0.497, 0.6628], ["Se", "2a", 0, 0.784, 0.9569], ["Se", "2a", 0, 0.992, 0.6109], ["Se", "4b", 0.2387, 0.2485, 0.8506]]}}, "values": {"volume_Å3_per_atom": 22.83, "density_g_per_cm3": 7.06, "formation_energy_eV_per_atom": -0.104, "band_gap_eV": 0.0, "magnetic_order": "none"}, "measured": ["Measured at an unlisted temperature: a = 7.917 Å, b = 7.822 Å and c = 11.045 Å (Gulay et al., Journal of Alloys and Compounds, 2002; COD 1509989). The relaxed volume is 0.1% larger. In the measured cell, the relaxed fractional coordinates put the farthest atom 0.38 Å from its measured place. One Ag atom's nearest neighbours in the measured crystal include Se at 2.44 Å, and in the relaxed one those two lie 2.92 Å apart."], "notes_on_the_results": {"notes": ["Relaxed Ag₈SnSe₆: space group Pmn2_1, 30 atoms in the primitive cell, 22.83 Å³ per atom, 7.06 g/cm³", "Neighbours: Ag1 has 4 Se (1 at 2.63, 1 at 2.66 and 2 at 2.73 Å) and 2 Ag at 2.95 Å [AgSe₄, with angles of 89, 101, 108 and 138°]. Ag2 has 3 Se (1 at 2.61, 1 at 2.66 and 1 at 3.06 Å) and 6 Ag (2 at 2.93, 2 at 3.03 and 2 at 3.09 Å). Ag3 has 5 Se (3 at 2.56 to 2.82 and 2 at 3.37 to 3.39 Å) and 5 Ag at 3.03 to 3.43 Å. Ag4 has 4 Se at 2.64 to 2.92 Å and 5 Ag at 2.93 to 3.40 Å. Ag5 has 3 Se (1 at 2.70, 1 at 2.71 and 1 at 2.78 Å) and 5 Ag at 2.95 to 3.18 Å. Sn has 4 Se (3 at 2.54 and 1 at 2.56 Å) [SnSe₄ tetrahedron, angles 103 to 112°]. Se1 has 8 Ag (6 at 2.66 to 2.74 and 2 at 3.37 Å). Se2 has 1 Sn at 2.56 Å and 5 Ag (2 at 2.66, 2 at 2.92 and 1 at 3.06 Å). Se3 has 5 Ag (2 at 2.56, 1 at 2.63 and 2 at 2.64 Å). Se4 has 1 Sn at 2.54 Å and 5 Ag (1 at 2.61, 2 at 2.78 and 2 at 3.39 Å). Se5 has 1 Sn at 2.54 Å and 4 Ag at 2.70 to 2.82 Å. The shortest Ag–Sn distance is 3.64 Å.", "DFT ends in this structure both from the starting structure and from a learned potential's guess.", "Formation energy: −0.104 eV per atom, from fcc Ag (space group Fm-3m), white Sn (space group I4_1/amd; optB86b-vdW puts this form 23 meV per atom lower than grey Sn) and trigonal Se (space group P3_121).", "Magnetism: no moments. No lower state came from starting with parallel spins.", "Band gap (optB86b-vdW): none, as the valence and conduction bands overlap, by at least 0.03 eV. The density of states at the Fermi level, averaged over about 0.1 eV, is under 0.02 per eV per atom."]}, "run_times": {"this_calculation": ["The learned potential PET-MAD, first guess at the structure, which DFT may not use (30 atoms): 13 s on 4 vCPUs (AMD EPYC).", "VASP, optB86b-vdW single point, 5 runs (30 atoms): from 4.2 min (36 k-points, light settings) to 23 min (8 k-points, spin-polarised, light settings) on 32 vCPUs, summing to 53 min.", "The learned potential PET-OMat, finite-difference Hessian to precondition DFT's relaxation, 2 runs (30 atoms): 9 to 14 s each on 4 vCPUs.", "VASP, optB86b-vdW relaxation, 2 runs (30 atoms): 26 min (36 k-points, 5 steps) and 51 min (18 k-points, 13 steps) on 32 vCPUs.", "VASP, optB86b-vdW single point with band energies (30 atoms, 72 k-points, bands at 215 k-points): 72 min on 32 vCPUs (AMD EPYC).", "Together these used 108 vCPU-hours."]}}